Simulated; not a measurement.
{"fragment": "Cl", "formula": "Cl", "covered_by": "AlCl*, 6 in the cell, or 5.9 a nm²", "face": "RhAl(110)", "about": "Part of a network of reactions for the thermal atomic layer deposition of RhAl on itself. The slab was cut from the crystal at rev-vdW-DF2's lattice (a = 2.990 Å), and is 6.4 Å thick, with its lowest 50% of atoms held and Al and Rh outermost. In rev-vdW-DF2 it had the lowest surface energy of 8 endings of 5 low-index faces that aren't polar, each in its smallest cell, at chemical potentials midway between those of the film's equilibria with its two neighbouring solids. In rev-vdW-DF2's tests of this slab with Cl, CO and an adatom, a finer k-mesh than the energies' moved an energy of adsorption by up to 0.04 eV (2.3%), a wider cell (where the site was the same) by 0.009 eV (0.5%), and more held layers by 0.06 eV (3.7%), where the percentages are of those energies' mean size.", "method": "Plane-wave PAW DFT in our DFT code. rev-vdW-DF2 made the structures and vibrations, from starts that learned potentials proposed, and r²SCAN+rVV10, optB88-vdW and RPBE are single points on those structures. optB88-vdW is close kin to rev-vdW-DF2, so their agreement shows little. RPBE has no dispersion, so it binds large fragments too weakly, to the slab and to each other. A star marks what is adsorbed. Energies are electronic, with no zero-point energy unless they say so. PET-MAD ran with D3 dispersion. The slab is Al32Rh32, with its lowest 32 atoms held, in a cell of 1.01 nm² by 22.5 Å, with a dipole correction. Its k-mesh is 2×2 shifted for structures and 3×3 for energies, which are extrapolated from a Gaussian smearing of 0.2 eV. Each energy had a search for lower electronic states. rev-vdW-DF2's also tested for a magnet, and the other methods have spin only where it found one. In a bond or a structure the slab's atoms are marked (s) and the layer's (l), and z is from the slab's highest atom under the layer alone. Atoms count as bonded within 1.22 times the sum of their covalent radii plus 0.1 Å, and hollows of different stacking aren't told apart. Wavenumbers are with the slab held still, so by the reduced mass the stretch of a bond to one of its atoms is too low, by up to about half where that atom is much the lighter. The layer is held still too, so the stretch of a heavy atom's bond to one of its light atoms can be several times too low. The layer's copies are spectators, and whatever the equation names is added to them. Every structure has that same count, which stay whole on the slab but are arranged anew, and its energy is taken against the layer alone, as its own search arranged it, which needn't be the lowest way. What is added can squeeze the spectators into the rest of a small cell, which can cost more than on a wide face at this coverage. Only a metal atom that is added, bare or in a complex, may bond to spectators, and not if one of its ligands is their like. Any other bond to one counts as another species, and so as another step. Whether such a layer would form, or last at a process's temperature, isn't tested here.", "the_layer_alone_in_rev-vdW-DF2": {"copies_by_their_bonds": {"Al to 2 Al and 2 Rh": 6}, "contacts_of_bonding_length_between_copies": {"Al–Cl": 4, "Al–Al": 4}}, "known_errors": ["Against 9 binding energies of H, O and small molecules on Ru, Rh and Ir, derived from measurements, the mean absolute error was 0.33 eV (29% of the mean size) in rev-vdW-DF2, 0.49 (43%) in r²SCAN+rVV10, 0.33 (29%) in optB88-vdW and 0.29 (25%) in RPBE. In rev-vdW-DF2, all of them were too strong. RPBE's error is mostly that of NH₃ and two alkanes, which it binds too weakly or not at all. In rev-vdW-DF2, 7 differences between them of over 0.2 eV (0.61 on average) were 25% off, and 100% had the right sign. So rev-vdW-DF2 missed our pass mark (0.2 eV and 25%, with differences under 50% off and 85% right in sign). Trends between faces are barely tested. No measured case had a halogen, a precursor or a large ligand, or was on Mo or a compound.", "That check is of clean faces. Among spectators only two values were checked, water's binding among O on Ru and CO's barrier to burning among O on Rh (with 0.44 of a layer, against the measured 0.5), and the mean absolute error was 0.18 eV (20% of the mean size) in rev-vdW-DF2, 0.33 (37%) in r²SCAN+rVV10, 0.18 (21%) in optB88-vdW and 0.27 (30%) in RPBE. These are too few for a pass.", "A lower arrangement may exist. A fragment that is no step's reactant has seldom had such a start.", "Of 161 random states and tops on covered faces, a search twice as long from another seed found one lower by over 0.1 eV for 29 (18%), by 1.12 eV at most, and only a higher one for 25. It found one for 1 of the 2 that had none.", "In 14 random cases with no spin in the narrower cells, VASP's r²SCAN+rVV10 gave the saddles' heights over their two ends within 0.008 eV of this program's on average (1.0% of their mean size), and 0.04 eV at worst."], "search": "The learned potential PET-MAD relaxed 72 starts, and then 32 changes to the lowest. Some were set aside, as it bonded to a spectator (30 starts); a spectator broke up (11 starts). Another learned potential relaxed the lowest again. DFT relaxed 4 of the proposed structures.", "reaction": "Cl(g) → Cl*", "its_energy_eV": {"covered": {"rev-vdW-DF2": -2.99, "r²SCAN+rVV10": -3.09, "optB88-vdW": -2.98, "RPBE": -2.44, "range": "0.65 eV, 23% of their mean size (0.11 eV without RPBE)", "signs": "agree"}, "clean": {"rev-vdW-DF2": -3.55, "r²SCAN+rVV10": -3.69, "optB88-vdW": -3.5, "RPBE": -3.0}}, "rise_from_the_clean_face_eV": {"rev-vdW-DF2": 0.55, "r²SCAN+rVV10": 0.6, "optB88-vdW": 0.53, "RPBE": 0.56, "range": "0.07 eV, 12% of their mean size (0.07 eV without RPBE)", "signs": "agree"}, "in_rev-vdW-DF2": {"bonded": "Cl to 1 Al and 1 Rh", "bonded_on_the_clean_face": "Cl to 1 Al and 2 Rh", "bonds_to_the_slab_Å": {"Cl1–Al(s)": [2.44], "Cl1–Rh(s)": [2.57]}, "bader_charge_e": -0.69, "work_function_eV": {"the_layer_alone": 4.82, "with_it": 4.81}, "wavenumbers_cm-1": "67 114 197", "to_the_nearest_spectators_Å": ["Cl1–Al(l) 3.62", "Cl1–Al(l) 3.64", "Cl1–Cl(l) 3.78"], "structure_Å": "Cl1 0.00 0.00 2.12; Al(s) -1.34 -0.28 0.10; Rh(s) 1.25 -0.29 -0.11; Al(l) -3.44 1.14 1.96; Al(l) -1.35 3.37 1.96; Cl(l) -3.43 -0.52 3.62"}, "doubts": ["Some of these results are doubtful; see the notes after them."], "notes_on_the_results": {"doubts": ["In rev-vdW-DF2 1 of 4 starts of Cl* didn't stay as they were. The lowest of those bonded to a spectator, or changed or pushed off one, 0.97 eV below the given state, which may be short-lived."]}, "run_times": ["a search for a fragment's layers with the learned potential PET-MAD (86 atoms): 1,918 s on 16 vCPUs (AMD EPYC).", "anneals by molecular dynamics, and relaxations with a learned potential, and not DFT (76 atoms): 115 s on one shared H100.", "relaxations with a learned potential, and not DFT, 2 runs (76 to 77 atoms): 1 to 2 s each on one shared H100.", "rev-vdW-DF2 relaxation of a slab in our DFT code, 9 runs (76 to 77 atoms): 37 to 301 s each on 16 vCPUs (AMD EPYC, Intel Xeon).", "rev-vdW-DF2 single point on a slab in our DFT code, with a search for lower electronic states, 4 runs (76 to 77 atoms): 18 to 468 s each on 16 vCPUs (AMD EPYC, Intel Xeon).", "a search for a fragment's poses with the learned potential PET-MAD (65 atoms): 50 s on 16 vCPUs (Intel Xeon).", "a search for a fragment's poses among spectators with the learned potential PET-MAD (77 atoms): 288 s on 16 vCPUs (AMD EPYC).", "r²SCAN+rVV10 single point on a slab in our DFT code, with a search for lower electronic states, 2 runs (76 to 77 atoms): 72 to 87 s each on 16 vCPUs (AMD EPYC).", "optB88-vdW single point on a slab in our DFT code, with a search for lower electronic states, 2 runs (76 to 77 atoms): 29 to 31 s each on 16 vCPUs (AMD EPYC).", "RPBE single point on a slab in our DFT code, with a search for lower electronic states, 2 runs (76 to 77 atoms): 23 to 54 s each on 16 vCPUs (AMD EPYC, Intel Xeon).", "rev-vdW-DF2 force constants of an adsorbate by finite differences in our DFT code (77 atoms): 58 s on 16 vCPUs (AMD EPYC)."]}